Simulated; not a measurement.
{"formula": "In2O2.938Se0.062", "space_group": "Ia-3", "property": "random alloy", "of": {"alloy": "In2(O1-xSex)3", "x": 0.021}, "method": {"name": "r²SCAN on a special quasirandom cell of 80 atoms, at 0 K and without the entropy of mixing; the gap is HSE06's without spin–orbit coupling, self-consistent on one k-point, plus what a dense mesh adds in the end members, and with degenerate band edges averaged", "program": "The DFT code, and icet 4.0 for the arrangement", "known_error": "In our tests on 31 oxides and halides of Zn, Cd, Ga, In, Ge, Sn or Sb, HSE06's gap was nearly always narrower than the measured one, by 0.55 eV on average."}, "notes": ["In our tests two codes' mixing energies differed by up to 1.3 meV per atom, which here would be 0.11 eV in the interaction parameter.", "The cell holds a single Se atom, so it shows an isolated impurity and no clusters.", "The distances are means over each shared site's 4 nearest atoms."], "structure": {"cell": {"a": 10.216}, "sites": [["In", "8a", 0, 0, 0], ["In", "24d", 0.2844, 0, 0.25], [{"O": 0.979, "Se": 0.021}, "48e", 0.095, 0.1402, 0.6322]], "relaxed_in": "r²SCAN", "starting_structure": "one between the relaxed In2O3 and In2Se3, both begun in the structure of In2O3, which is a measured one from the Crystallography Open Database"}, "values": {"band_gap_eV": 1.74, "band_gap_with_spin_orbit_eV": 1.73, "gap_type": null, "bowing_at_this_x_eV": null, "end_members_gaps_in_this_structure_eV": {"In2O3": 2.6, "In2Se3": 0.39}, "mixing_energy_meV_per_atom": 27.9, "interaction_parameter_eV_per_shared_site": 2.278, "formation_energy_eV_per_atom": -1.797, "density_g_per_cm3": 7.02, "volume_Å3_per_atom": 13.33, "volume_above_vegards_law_percent": 0.0, "mean_nearest_neighbour_distances_Å": {"In–O": 2.2, "In–Se": 2.51}}, "ground_state": {"method": "r²SCAN", "program": "dft", "energy_above_hull_meV_per_atom": 28}, "notes_on_the_results": {"notes": ["The valence top has only 49% of its weight at H. So the gap is neither direct nor indirect, and may be that of an impurity level within In2O3's gap.", "The bowing has no value, since a band edge is unlike the end members'. Taken as they stand, the gaps would give 46.41 eV.", "That figure is of the gap from H to Γ, which is 2.74 eV in In2O3 and 0.39 in In2Se3.", "The structure is the supercell's average, in In2O3's symmetry, and the atoms lie up to 0.38 Å from its sites. A learned potential took the relaxation's first steps, and DFT finished it.", "The formation energy is relative to tetragonal In, O₂ molecules and trigonal Se."]}, "run_times": {"this_property": ["The learned potential PET-MAD, first guess at the structure, which DFT may not use, 2 runs (40 atoms): 11 to 16 s each on 4 vCPUs (Intel Xeon).", "r²SCAN single point, 2 runs (40 atoms): 15 s (3×3×3 k-mesh, spin-polarised) and 25 s (5×5×5 k-mesh) on 4 vCPUs.", "r²SCAN relaxation (40 atoms, 3×3×3 k-mesh, 4 steps): 12 s on 4 vCPUs (Intel Xeon 6975P-C).", "r²SCAN single point with band energies, 5 runs: from 9 s (40 atoms, 3×3×3 k-mesh, bands at 2 k-points) to 5.3 min (80 atoms, 1 k-point, bands at 14 k-points) on 4 vCPUs, summing to 6.7 min.", "r²SCAN single point, 5 runs (40 atoms): from 16 s (16 k-points) to 59 s (2×2×2 k-mesh, spin-polarised) on 4 vCPUs (Intel Xeon), summing to 3.3 min.", "r²SCAN single point, 2 runs (40 atoms): 14 s (32 k-points) and 20 s (3×3×3 k-mesh, spin-polarised, light settings) on 16 vCPUs (Intel Xeon).", "r²SCAN relaxation, 3 runs: from 20 s (40 atoms, 3×3×3 k-mesh, 6 steps) to 49 s (80 atoms, 2×2×2 k-mesh, 4 steps) on 16 vCPUs (Intel Xeon), summing to 93 s.", "r²SCAN single point with band energies, 2 runs (40 atoms, 3×3×3 k-mesh): 31 s (bands at 25 k-points) and 37 s (bands at 27 k-points) on 16 vCPUs (Intel Xeon).", "The learned potential PET-MAD, relaxations of the shaken end members, with the choice of their supercell (80 atoms): 22 s on 4 vCPUs (Intel Xeon).", "HSE06 single point with band energies, 2 runs (40 atoms, bands at 3 k-points): 1.9 min (3×3×3 k-mesh) and 2.4 min (2×2×2 k-mesh) on 32 vCPUs (Intel Xeon).", "HSE06 single point with band energies, 2 runs (40 atoms, 2 k-points, bands at 3 k-points): 88 s to 5.3 min each on 16 vCPUs (Intel Xeon).", "icet and the learned potential PET-MAD, search for a special quasirandom structure, and its relaxation to start DFT from (80 atoms): 36 s on 4 vCPUs (Intel Xeon).", "r²SCAN+SOC single point with band energies, 3 runs: from 39 s (40 atoms, 2 k-points, bands at 3 k-points) to 7.1 min (80 atoms, 1 k-point, bands at 2 k-points) on 4 vCPUs (Intel Xeon), summing to 12 min.", "HSE06 single point with unfolded bands, 2 runs (80 atoms, 1 k-point): 8.1 min (bands at 1 k-point) and 10 min (bands at 2 k-points) on 16 vCPUs (Intel Xeon).", "Together these used 11 vCPU-hours.", "Its runs, timed or not, include those on its pure end members."]}}